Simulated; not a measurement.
{"formula": "SnO2", "space_group": "P4_2/mnm", "property": "point defect", "of": {"defect": "Yb on Sn's site"}, "method": {"name": "r²SCAN supercell at one k-point, searched from several starting structures in PBEsol, corrected for its size, and set against HSE06's band edges", "program": "VASP 6.6.1, with our DFT code for the band edges and the permittivity, and pydefect 0.10.1 for the correction", "known_error": "Levels of a 4f shell weren't checked against measurement, but in r²SCAN Eu's lay 1.1 and 2.9 eV nearer the valence band, in two crystals, than an empirical model of spectra puts them; formation energies were 0.5 eV off for Schottky and Frenkel pairs, nearly all in halides, and a like calculation of neutral oxygen vacancies was 0.8 eV off."}, "notes": ["Charges from +2 to −2 were calculated, in a supercell of 72 atoms whose images lie 9.5 Å apart. There, at one mean-value k-point, away from Γ, VASP relaxed 16 defect structures with PBEsol, and then, with r²SCAN, the best at each charge that the defect held. A relaxation stops, often at its first step in the second functional, once it is predicted to gain under 4 meV more in the first or 8 meV in the second, and that gain is counted. One that runs out of steps may have up to 50 meV left. The size correction (after Kumagai and Oba) uses a static permittivity of 9.6 to 11.9 by axis.", "Each charge's spin was chosen in PBEsol, at a k-point that splits degenerate levels, so a higher one may be the true one. Only the nearest neighbours are listed, so longer bonds may be left out.", "The remaining notes are on the crystal's structure and ground state.", "The gap of an oxide of Zn, Cd, In or tetravalent Sn in r²SCAN is often half the real one."], "caution": "Some of these results are doubtful; see the notes after them.", "structure": {"cell": {"a": 4.76, "c": 3.201}, "sites": [["Sn", "2a", 0, 0, 0], ["O", "4f", 0.3059, 0.3059, 0]], "relaxed_in": "r²SCAN", "starting_structure": "a calculated one from the Materials Project"}, "values": {"stable_charges": null, "transition_levels": null, "formation_energy_with_fermi_level_at_valence_band_top_eV": null, "formation_energy_with_fermi_level_in_mid_gap_eV": null}, "ground_state": {"method": "r²SCAN", "program": "our DFT code", "energy_above_hull_meV_per_atom": 0, "magnetic_order": "none"}, "notes_on_the_results": {"notes": ["The band edges are HSE06's, by our DFT code, 2.8 eV apart. Aligned by the mean electrostatic potential, HSE06's valence-band top lies 0.90 eV below r²SCAN's, and its conduction-band bottom 0.15 eV above r²SCAN's, whose gap is 1.80 eV with the supercell's settings. These values leave out spin–orbit coupling, which hardly changes the ground state's gap. Unless it is said below, a deep level stays put while those edges move, so its depth changes by that edge's shift.", "The defect's levels aren't settled, since at a charge of +2 and 0 a run didn't finish or didn't settle.", "The study goes on without counting those runs of the defect, so none of the numbers below is settled. As the Fermi level rises through the gap, the defect's charge goes from 0 to −1. (0/−1) lies 1.18 eV above the valence-band top and 1.66 eV below the conduction-band bottom.", "At a charge of −1, with one unpaired electron and 95% of the atoms' spin on one Yb, it has 6 O at 2.16 to 2.19 Å, where Sn had 6 O at 2.06 Å. At a charge of 0, with two unpaired electrons and 58% of the atoms' spin on one Yb, it has 6 O at 2.13 to 2.16 Å, where Sn had 6 O at 2.06 Å.", "Formation energy, not settled: 1.97 eV with the Fermi level in mid-gap (2.21 eV at the valence-band top and 0.55 eV at the conduction-band bottom), under the conditions of growth that favour the defect most, with chemical potentials, counted from the elements at 0 K, of −7.24 eV for Yb and −3.41 eV for Sn, in equilibrium with O₂ gas at 1000 K and 1 bar and solid Yb₂Sn₂O₇ from the Materials Project.", "At a charge of 0 the defect can capture an electron from the conduction-band bottom, which frees 1.66 eV. Its luminescence isn't settled, since its levels aren't, so these numbers are only for information. The atoms then move, by 0.6 amu^½ Å in mass-weighted distance, and give 0.49 eV to phonons, so the emission peaks at 1.17 eV. Of that relaxation, 0.29 eV is the correction for the cell's size, mostly for the ions' polarisation beyond it. The motion and its forces are only those within the cell. By the forces that set off that motion, the phonons' mean energy is 77 meV, and so the Huang–Rhys factor is 6.4. That makes the band 0.46 eV wide at half its height in the cold, and 0.48 eV at 300 K. The two states' parabolas cross 0.70 eV up, which is the classical barrier to capture without light. Any error in HSE06's gap passes into these energies.", "At a charge of +2 and 0 at least one starting structure didn't settle, or rearranged the whole cell, and is left out. Where Yb has a partly filled d or f shell, its levels are less sure, since r²SCAN misplaces such a shell. Spin–orbit coupling is left out, though it is strong in the f shell of Yb.", "The remaining notes are on the crystal's structure and ground state.", "The crystal's relaxation began in space group Pnnm with 6 atoms in the primitive cell, and ended within 0.03 Å of the higher symmetry of space group P4_2/mnm."]}, "run_times": {"this_property": ["Our DFT code, r²SCAN single point (6 atoms, 175 k-points): 5 s on 4 vCPUs (AMD EPYC).", "Our DFT code, HSE06 single point (6 atoms, 175 k-points): 10 s on 16 vCPUs (AMD EPYC).", "Our DFT code, r²SCAN single point with band energies (6 atoms, 250 k-points, bands at 4 k-points): 5 s on 4 vCPUs (AMD EPYC).", "Our DFT code, r²SCAN DFPT Γ-point phonons, permittivity and Born charges with their ground state (6 atoms, 192 k-points, further k-points of its own for the field's response): 42 s on 4 vCPUs (AMD EPYC).", "pydefect, finite-size charge corrections, 16 runs: 2 to 3 s each on 4 vCPUs, summing to 40 s.", "Its runs, timed or not, include those on the perfect crystal, and any on an element, but not those behind its hull of competing phases."]}}